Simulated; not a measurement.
{"formula": "CaLaCo4B4", "space_group": "P4/mmm", "property": "dilute substitutional solute", "of": {"solute": "C", "on_the_site_of": "B"}, "method": {"name": "r²SCAN supercell, relaxed in a fixed cell and corrected for its strain", "program": "dft", "known_error": "In pure non-magnetic metals, plain r²SCAN missed 22 measured heats of solution by 0.13 eV on average and up to 0.5, 32 changes of volume by 0.6 Å³ and up to 3.8, with transition metals' the worst, and 18 bindings with a vacancy by 0.07 eV and up to 0.2, and all three heats at saturation were 0.3 to 0.7 eV too high; no compound was checked."}, "notes": ["One atom of C took the place of one of B in a supercell of 80 atoms that repeats every 10.1 Å, and the atoms were relaxed in the fixed cell. Each of two unlike sites was calculated.", "An element's sites are numbered in the order in which the structure lists them.", "The remaining notes are on the crystal's structure and ground state.", "r²SCAN puts the magnetic metals Cr, Fe and Co too low in energy beside many of their compounds, so one that has been made can seem unstable, most of all where that element is among its competing phases."], "structure": {"cell": {"a": 3.567, "c": 10.045}, "sites": [["Ca", "1a", 0, 0, 0], ["La", "1d", 0.5, 0.5, 0.5], ["Co", "4i", 0, 0.5, 0.2436], ["B", "2g", 0, 0, 0.3266], ["B", "2h", 0.5, 0.5, 0.1644]], "relaxed_in": "r²SCAN", "starting_structure": "a guess, made by putting other elements into another crystal's structure, and relaxing or resizing it with learned potentials"}, "values": {"replaces": "B", "site": ["B", "2h", 0.5, 0.5, 0.1644], "heat_of_solution_from_its_element_eV": -0.16, "chemical_potential_of_the_replaced_atom_for_that_heat_from_its_element_eV": -0.79, "heat_of_solution_at_saturation_eV": 0.18, "change_of_volume_Å3_per_solute_atom": -2.9}, "ground_state": {"method": "r²SCAN", "program": "dft", "energy_above_hull_meV_per_atom": 3, "magnetic_order": "none"}, "notes_on_the_results": {"notes": ["Its heat of solution on B2 is −0.16 eV, counted from graphite (space group P6_3/mmc), so dissolving it gives off heat. That is for the growth of the host that favours the solute most, with a chemical potential, counted from the element at 0 K, of −0.79 eV for B, in equilibrium with elemental Co, solid CaCo₂B₂ from OQMD and solid CaCoB from OQMD. The heat would be −0.12 eV on B1. At saturation the heat on B2 is 0.18 eV, with chemical potentials, counted from the elements at 0 K, of −0.22 eV for C and −0.68 eV for B, in equilibrium with elemental Co, solid CaCo₂B₂ from OQMD, solid Ca₂C₃ from our own calculations and solid CaCo₄B₄ from OQMD. That heat depends on how stable solid CaCo₂B₂, solid Ca₂C₃ and solid CaCo₄B₄ really are, for which only a predicted structure was used. The higher the heat at saturation, the less dissolves there. The other elements' sites weren't calculated, and may be cheaper.", "With the C on B2, relaxing moves the nearest atoms: 4 Co by 0.04 Å inwards. The C ends 0.06 Å off the site, and as nearest neighbours has 4 Co at 1.89 Å. By the cell's stress and the host's bulk modulus, each atom of C would shrink the crystal by 2.9 Å³, or 23% of a mean atom's volume. This state has no moments, and no run started with one on the solute.", "On B1 the C would change the volume by −3.5 Å³, and has 4 Co at 1.91 Å.", "No site between the atoms was calculated. Each cell was relaxed again after the C had been pushed 0.3 Å off its place, so that no symmetry could hold it. That gained no more than 0.02 eV. A lower form may still have been missed. Zero-point motion and the entropy of vibrations are left out."]}, "run_times": {"this_property": ["Choice of a supercell: 2 s on 16 vCPUs (AMD EPYC).", "r²SCAN single point, 3 runs (10 atoms, 1,176 k-points): 22 to 33 s each on 4 vCPUs (Intel Xeon), summing to 77 s.", "r²SCAN single point, 4 runs (80 atoms): from 36 s (16 k-points, spin-polarised) to 2.3 min (147 k-points) on 16 vCPUs (Intel Xeon), summing to 5.5 min.", "r²SCAN relaxation in a fixed cell, 6 runs (80 atoms, 16 k-points): from 36 s to 2.4 min (both of those: 5 steps) on 16 vCPUs (Intel Xeon), summing to 7.2 min.", "Together these used 3.5 vCPU-hours.", "Its runs, timed or not, include those on the perfect crystal, but not any shared ones behind its elements' energies and its competing phases."]}}